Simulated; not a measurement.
{"formula": "LaF3", "space_group": "P-3c1", "property": "Raman spectrum", "method": {"name": "harmonic modes at Γ, from force constants, Born charges and Raman tensors by perturbation theory in r²SCAN, with Placzek's formula for a powder's areas at 532 nm and 300 K, off resonance", "program": "The DFT code, with our own scripts for the modes, their symmetries and their areas", "known_error": "In our tests on 40 insulators, half of 110 measured Raman lines were met within 1.4%, and nine in ten within 7%; the line of largest area was the one that is measured strongest in 8 of 10 crystals (whose spectra we took from memory), and no efficiency was set against a measured one."}, "notes": ["Strongest means of largest area. Widths aren't calculated, and a narrow line may stand taller.", "Only a few kinds of bond are examined in naming a mode's motion, so it may also stretch others.", "The remaining notes are on the crystal's structure and ground state.", "The gap of a halide in r²SCAN is typically 25 to 35% too narrow, by our tests."], "caution": "Some of these results are doubtful; see the notes after them.", "values": {"lines_allowed_by_symmetry": 17, "strongest_line_cm-1": 376, "strongest_line_percent_of_area": 17, "strongest_line_efficiency_1e-9_per_cm_per_sr": 18, "total_efficiency_1e-9_per_cm_per_sr": 100, "lines": [{"frequency_cm-1": 75, "symmetry": "Eg", "area_percent_of_strongest": 34, "kinetic_energy_and_motion": "La 91%"}, {"frequency_cm-1": 108, "symmetry": "Eg", "area_percent_of_strongest": "<1", "kinetic_energy_and_motion": "La 77%, F 23%"}, {"frequency_cm-1": 117, "symmetry": "A1g", "area_percent_of_strongest": 12, "kinetic_energy_and_motion": "F 53%, La 47%"}, {"frequency_cm-1": 140, "symmetry": "Eg", "area_percent_of_strongest": 21, "kinetic_energy_and_motion": "La 61%, F 39%"}, {"frequency_cm-1": 158, "symmetry": "Eg", "area_percent_of_strongest": 5, "kinetic_energy_and_motion": "F 66%, La 34%"}, {"frequency_cm-1": 195, "symmetry": "Eg", "area_percent_of_strongest": 24, "kinetic_energy_and_motion": "F 83%, La 17%"}, {"frequency_cm-1": 201, "symmetry": "A1g", "area_percent_of_strongest": 3, "kinetic_energy_and_motion": "F 52%, La 48%"}, {"frequency_cm-1": 215, "symmetry": "Eg", "area_percent_of_strongest": 1, "kinetic_energy_and_motion": "F 96%"}, {"frequency_cm-1": 224, "symmetry": "A1g", "area_percent_of_strongest": 23, "kinetic_energy_and_motion": "F 99%"}, {"frequency_cm-1": 284, "symmetry": "Eg", "area_percent_of_strongest": 58, "kinetic_energy_and_motion": "F 90%; stretches La–F"}, {"frequency_cm-1": 289, "symmetry": "Eg", "area_percent_of_strongest": 58, "kinetic_energy_and_motion": "F 98%; stretches La–F"}, {"frequency_cm-1": 295, "symmetry": "A1g", "area_percent_of_strongest": 3, "kinetic_energy_and_motion": "F 96%"}, {"frequency_cm-1": 301, "symmetry": "Eg", "area_percent_of_strongest": 39, "kinetic_energy_and_motion": "F 98%; stretches La–F"}, {"frequency_cm-1": 352, "symmetry": "Eg", "area_percent_of_strongest": 93, "kinetic_energy_and_motion": "F 99%; stretches La–F"}, {"frequency_cm-1": 355, "symmetry": "Eg", "area_percent_of_strongest": 93, "kinetic_energy_and_motion": "F 99%; stretches La–F"}, {"frequency_cm-1": 376, "symmetry": "A1g", "area_percent_of_strongest": 100, "kinetic_energy_and_motion": "F 100%; stretches La–F"}, {"frequency_cm-1": 435, "symmetry": "Eg", "area_percent_of_strongest": 3, "kinetic_energy_and_motion": "F 100%; stretches La–F"}], "optical_modes_by_where_symmetry_allows_them": {"Raman": "5A1g + 12Eg", "infrared": "6A2u + 11Eu", "neither Raman nor infrared": "5A1u + 7A2g"}, "mean_electronic_permittivity": 2.76}, "structure": {"cell": {"a": 7.184, "c": 7.35}, "sites": [["La", "6f", 0.3419, 0, 0.25], ["F", "2a", 0, 0, 0.25], ["F", "4d", "1/3", "2/3", 0.1828], ["F", "12g", 0.0562, 0.3678, 0.9187]], "relaxed_in": "r²SCAN", "starting_structure": "a measured one from the Crystallography Open Database"}, "ground_state": {"method": "r²SCAN", "program": "dft", "energy_above_hull_meV_per_atom": 0, "magnetic_order": "none"}, "notes_on_the_results": {"notes": ["The line at 352 cm⁻¹ is 93% as strong as the strongest, so a small error could make them change places.", "In the vibration at 376 cm⁻¹, with the largest move of an atom taken as 0.1 Å, the first-order changes of length include −0.07 to +0.10 Å for La–F (2.42 to 2.63 Å long, and changing most at 2.46).", "For the three strongest lines, the sites with at least 15% of the kinetic energy are: F3 (95%) in the A1g line at 376 cm⁻¹; F2 (56%) and F3 (40%) in the Eg line at 352 cm⁻¹; F3 (62%) and F2 (31%) in the Eg line at 355 cm⁻¹. An element's sites are numbered in the structure's order.", "In its harmonic spectrum, by frozen waves, a mode at Γ or on the zone's boundary is too soft, beside the calculation's noise, to be sure of its frequency or that it's real."]}, "run_times": {"this_property": ["r²SCAN DFPT Γ-point phonons, permittivity and Born charges with their ground state (24 atoms, 36 k-points, further k-points of its own for the field's response): 50 s on 16 vCPUs (AMD EPYC).", "r²SCAN DFPT Raman tensors and χ⁽²⁾ with their ground state (24 atoms, 3×3×3 k-mesh, further k-points of its own for the field's response): 56 s on 16 vCPUs (AMD EPYC).", "Together these used 28 vCPU-minutes."]}}